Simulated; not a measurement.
{"formula": "CuCl", "space_group": "F-43m", "property": "the elastic constants, and the bulk, shear and Young's moduli", "method": {"name": "small strains, starting from the crystal as relaxed in LAK", "program": "VASP 6.6.1", "run_in": "LAK", "as_run": ["VASP strained the relaxed crystal, in LAK."], "in_general": "The cell is strained slightly along each independent direction, its atoms are relaxed, and the elastic constants are read from the stresses, in the ground state's own method and magnetic order. The moduli are Hill's means for a dense polycrystal at 0 K. They say how a perfect crystal gives at first, and nothing of when it yields or breaks. Our DFT code, VASP or ABINIT gives the forces and stresses, and our own scripts fit the constants to them. Outside our DFT code they also relax the atoms, and they correct VASP's stress for its cutoff."}, "notes": ["VASP strained the relaxed crystal, in LAK."], "caution": "Some of these results are doubtful; see the notes after them.", "values": {"bulk_modulus_in_GPa": null, "shear_modulus_in_GPa": null, "Young's_modulus_in_GPa": null}, "structure": {"cell": {"a": 5.474}, "sites": [["Cu", "4a", 0, 0, 0], ["Cl", "4c", 0.25, 0.25, 0.25]], "relaxed_in": "LAK", "starting_structure": "a measured one from the Crystallography Open Database"}, "notes_on_the_results": {"notes": ["Stiffness: no reliable result. Two cells with opposite strains lie on average 0.21 meV per atom lower than they would if their stress were linear in the strain, so the stresses give no reliable elastic constants. That happens where the atoms are about to shift off their places, and any strain of that kind tips them.", "A linear fit to the stresses all the same gives, in GPa, C₁₁ = 57.9, C₁₂ = 48.9, C₄₄ = 1.7 (atoms relaxed under strains of about 1%). Hill's mean of those gives a bulk modulus of 51.9 GPa and a shear modulus of 2.5 GPa. These numbers may be far off, and don't count as results."]}, "run_times": {"this_calculation": ["The learned potential PET-OMat, finite-difference Hessian to precondition DFT's relaxation, 3 runs (2 atoms): 1 to 8 s each on 4 vCPUs (AMD EPYC), summing to 17 s.", "VASP, LAK relaxation in a fixed cell for the elastic constants, 2 runs (2 atoms, 11×11×11 k-mesh): 1.9 min (3 steps) and 3.4 min (4 steps) on 16 vCPUs (AMD EPYC).", "VASP, LAK relaxation in a fixed cell for the elastic constants (2 atoms, 11×11×11 k-mesh, 1 step): 33 s on 4 vCPUs (AMD EPYC).", "Together these used 89 vCPU-minutes."]}}